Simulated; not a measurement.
{"formula": "TiV7O12", "space_group": "P1", "property": "spontaneous polarisation and its reversal", "method": {"name": "r²SCAN+U (U = 1.4 eV on Ti and 1 eV on V), with a search for a non-polar structure from which the Berry phase could be followed, at 0 K", "program": "The DFT code, with our own scripts for that search", "known_error": "The error of these figures isn't known, since our tests against measurement counted no such run."}, "notes": ["Of four far references that were found, DFT was given only the two that a learned potential, PET-OMat, chose after relaxing each itself. No value here is the potential's.", "The search can miss a real ferroelectric, as in our tests it did NaNO₂, which reverses by turning its groups.", "The remaining notes are on the crystal's structure and ground state.", "In our tests on oxides, the gap in r²SCAN with a U missed measured ones by 0.5 eV on average, and was about as often too wide as too narrow.", "r²SCAN+U can choose the wrong magnetic order, or give one to a crystal that really has none."], "caution": "Some of these results are doubtful; see the notes after them.", "values": {"spontaneous_polarisation_μC_per_cm2": null, "switching_barrier_upper_bound_meV_per_atom": null, "polar_well_depth_upper_bound_meV_per_atom": null, "ideal_switching_field_upper_bound_MV_per_cm": null}, "structure": {"cell": {"a": 5.021, "b": 5.482, "c": 7.461, "alpha": 96.56, "beta": 90, "gamma": 89.73}, "sites": [["Ti", "1a", -0.0074, 0.0037, -0.0022], ["V", "1a", -0.0054, 0.4114, 0.2979], ["V", "1a", 0.4973, 0.5171, 0.4896], ["V", "1a", 0.4956, 0.9069, 0.7904], ["V", "1a", 0.4953, 0.5067, 0.9921], ["V", "1a", 0.501, 0.9005, 0.3005], ["V", "1a", 0.9962, 0.0157, 0.4921], ["V", "1a", 0.9969, 0.4061, 0.7929], ["O", "1a", 0.1491, 0.3611, 0.5505], ["O", "1a", 0.1451, 0.0566, 0.2317], ["O", "1a", 0.1806, 0.7122, 0.8986], ["O", "1a", 0.3058, 0.2001, 0.8969], ["O", "1a", 0.3403, 0.8668, 0.5503], ["O", "1a", 0.3396, 0.5507, 0.2338], ["O", "1a", 0.6445, 0.5582, 0.7438], ["O", "1a", 0.6611, 0.8626, 0.043], ["O", "1a", 0.6918, 0.2111, 0.3935], ["O", "1a", 0.8144, 0.7117, 0.3956], ["O", "1a", 0.8499, 0.0586, 0.7451], ["O", "1a", 0.843, 0.3559, 0.0405]], "relaxed_in": "r²SCAN+U (U = 1.4 eV on Ti and 1 eV on V)", "starting_structure": "a guess, made by putting other elements into another crystal's structure, and relaxing or resizing it with learned potentials"}, "ground_state": {"method": "r²SCAN+U", "program": "dft", "energy_above_hull_meV_per_atom": 2, "magnetic_order": "antiferromagnetic"}, "notes_on_the_results": {"notes": ["This run failed a check, so its figures are only in these notes, as calculated, and aren't given as values. The non-polar structure that was found is so distant that, without a firm path to it, it says little of the polar well.", "No polarisation or barrier is given. The reference is a non-polar structure halfway to the reversed crystal, but it came out with no gap, or one under 0.15 eV, which in a magnet may be a failing of the calculation. Each atom is taken straight to a nearby place of its kind in the reversed copy, so routes on which a group turns far, and most on which layers slide, aren't tried.", "Relaxed with its symmetry held, the reference has space group P-1, and came out 252 meV per atom above the crystal.", "With its own axes and origin, it has a = 5.425 Å, b = 6.146 Å, c = 6.54 Å, alpha = 84.51°, beta = 89.02° and gamma = 89.07°, with Ti at 1a (0, 0, 0), V at 1c (0, 0.5, 0), V at 2i (0.0847, 0.2792, 0.4449), V at 2i (0.4868, 0.1936, 0.1113), V at 2i (0.4872, 0.3744, 0.715), O at 1b (0, 0, 0.5), O at 1e (0.5, 0.5, 0), O at 2i (0.1198, 0.486, 0.6776), O at 2i (0.1352, 0.2211, 0.1575), O at 2i (0.2016, 0.7597, 0.1111), O at 2i (0.33, 0.0793, 0.846) and O at 2i (0.4309, 0.3088, 0.4144).", "The calculations for this reference didn't settle, so no depth is given for the polar well.", "The search found only far references, which take a large shear, or a shift of over 1.2 Å for some atom or 0.56 Å as a root mean square. A real crystal may well not switch by so long a route.", "With a U this crystal's electrons have several states, which weren't searched again in the reference. That could therefore lie lower, so its energy, the well's depth and the field aren't given as values. Where a reference slides back into the crystal, it is relaxed again from a symmetric filling of the orbitals, which can leave it tens of meV per atom too high.", "The remaining notes are on the crystal's structure and ground state.", "Against the structure on which the magnetic orders were first compared, the lowest one's relaxation strains the crystal by up to 1.1% and shifts atoms by up to 0.08 Å."]}, "run_times": {"this_property": ["The learned potential PET-OMat, screening of polarisation-switching paths (40 atoms, 4 paths): 57 s on 4 vCPUs (AMD EPYC).", "r²SCAN+U relaxation, 6 runs (40 atoms, spin-polarised): from 56 s (48 k-points, 2 steps) to 13 min (54 k-points, 25 steps) on 16 vCPUs (AMD EPYC), summing to 38 min.", "r²SCAN+U single point, 3 runs (40 atoms, spin-polarised): from 1.9 min (96 k-points) to 3.5 min (112 k-points) on 16 vCPUs (AMD EPYC), summing to 7.8 min.", "r²SCAN+U single point with band energies, 2 runs (40 atoms, 90 k-points, spin-polarised): 3.9 min (bands at 29 k-points) and 5.4 min (bands at 186 k-points) on 16 vCPUs (AMD EPYC).", "Together these used 15 vCPU-hours."]}}